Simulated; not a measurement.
{"reaction": "BH2(OiPr) → BH(OiPr) + H", "what": "Loss of H from isopropoxyborane as a radical, in the gas", "ligands": {"OiPr": "isopropoxo"}, "about": "Each species is calculated as one uncharged molecule in vacuum, in its lowest form found, whatever its form in a real solid, liquid or vapour. Molecules are chosen to fill series, and some have never been made.", "series": ["Loss of H from MH2(OiPr) as a radical, in the gas", "Loss of X from B(OiPr)X2 as a radical, in the gas", "Loss of H from BH2Z as a radical, in the gas"], "method": {"program": "The DFT code, in Gaussian basis sets, with all electrons and scalar relativity (X2C).", "structures": "Shapes, conformers and spins were searched with the learned potential OrbMol-v2. The lowest few of each spin were then relaxed in PBE0-D3(BJ), which also gave the harmonic vibrations. That used x2c-TZVPPall on C and H, and the energies' basis on other atoms.", "energies": "Single points on those structures, each with a search for lower electronic states, in x2c-TZVPPall (quadruple zeta from K on) with added diffuse functions, and with no counterpoise correction. Open shells are unrestricted, and so is a singlet where that lowers it. Each species has the spin that is lowest in ωB97M-V, which is the main method. ωB97M(2) is a double hybrid.", "CCSD(T)": "On restricted Hartree–Fock orbitals, in x2c-TZVPPall, plus MP2's change on going to x2c-QZVPPall with added diffuse functions. Hf to Hg instead have cc-pwCVTZ-PP and cc-pwCVQZ-PP, with core potentials. The valence is correlated, with any shells just under it, and the rest is frozen. It isn't extrapolated to a complete basis.", "thermal_terms": "An ideal gas at 1 bar, of rigid rotors with PBE0-D3(BJ)'s unscaled harmonic vibrations. The entropy of modes under about 100 cm⁻¹ is damped by Grimme's formula. Only one conformer counts, so entropies and free energies of floppy molecules are rough. All the methods share these terms, and the spin–orbit shift.", "charges_and_bond_orders": "Intrinsic charges and spin populations come from the DFT code's own form of intrinsic atomic orbitals, and bond orders are Wiberg–Mayer indices in similar orbitals.", "spin_orbit_coupling": "Only degenerate radicals' first-order lowering is counted, from their PBE0 orbitals, or for a free atom from the DFT code's built-in PBE atom."}, "check_against_measurements": "This reaction counts as unchecked, as the check had too few cases like it. On 36 measured main-group bond enthalpies (nearly all to H, halogens or alkyls, and none of them to Ga or In), ωB97M-V is off by a mean of 10 kJ/mol (3.1%), and passes the marks that were set beforehand.", "check_of_the_search": "Of 139 random reactions that were searched again, with 2.5 times the effort and other random starts, 0 of 263 species and 2 of 32 saddles came out over 4 kJ/mol lower. The largest fall in a barrier was 41 kJ/mol (13%). The reaction enthalpies moved by a mean of 0.1 kJ/mol (0.04%). That leaves out 1 whose repeat hadn't ended.", "products_less_reactants": {"enthalpy_at_298_K_kJ_per_mol": {"ωB97M-V": 438.7, "PBE0-D3(BJ)": 416.6, "r²SCAN-D4": 413.5, "ωB97M(2)": 435.7, "CCSD(T)": 434.5}, "agreement": "The 5 values agree on its sign. They span 25 kJ/mol, or 6% of ωB97M-V's.", "its_parts_kJ_per_mol": {"ωB97M-V electronic energy": 461.7, "spin–orbit shift": 0.0, "PBE0-D3(BJ) zero-point energy": -29.0, "heating to 298 K": 6.0}, "PBE0-D3(BJ)_entropy_at_298_K_J_per_mol_K": 119, "ωB97M-V_Gibbs_energy_at_1_bar_kJ_per_mol": {"298 K": 403, "500 K": 378, "700 K": 353}, "D3(BJ)_dispersion's_part_of_PBE0's_value_kJ_per_mol": 0.7}, "the_broken_bond_in_PBE0-D3(BJ)": {"ligand": "H", "distances_Å": {"B–H": 1.203}, "bond_order": 0.97, "relaxed_force_constant_N_per_m": 355, "ligand's_intrinsic_charge_e": -0.03, "ligand's_Bader_charge_e": -0.64, "electronic_energy_to_part_the_unrelaxed_fragments_kJ_per_mol": 441, "their_relaxation_afterwards_kJ_per_mol": {"the rest": -2, "the ligand": 0}}, "ceilings_on_the_rate": {"method": "A rough ceiling, as no path was searched: the equilibrium constant, times the rate at which the two products would rejoin if every collision of hard spheres 5 Å across did so, and at most kT/h. A barrier to rejoining, a change of spin or the need to line up makes the real rate lower, perhaps by powers of ten. It's the forward rate alone, in the high-pressure limit, so a small molecule at a reactor's pressure can be far slower, and a surface far faster. The rates aren't checked against measurements, and an error of 10 kJ/mol changes one 8-fold at 300 °C. The methods share their entropies, whose error can be tenfold too, and isn't in the spread.", "200 °C": {"log10_of_the_rate_per_s": {"ωB97M-V": -31.6, "PBE0-D3(BJ)": -29.1, "r²SCAN-D4": -28.8, "ωB97M(2)": -31.2, "CCSD(T)": -31.1}, "spread_across_methods_in_powers_of_ten": 2.8, "in_ωB97M-V": {"set_by": "the products' parting", "ΔH_kJ_per_mol": 442, "log10_of_the_prefactor_of_exp(−ΔH/RT)_per_s": 17.2}}, "300 °C": {"log10_of_the_rate_per_s": {"ωB97M-V": -23.1, "PBE0-D3(BJ)": -21.1, "r²SCAN-D4": -20.8, "ωB97M(2)": -22.8, "CCSD(T)": -22.7}, "spread_across_methods_in_powers_of_ten": 2.3, "in_ωB97M-V": {"set_by": "the products' parting", "ΔH_kJ_per_mol": 443, "log10_of_the_prefactor_of_exp(−ΔH/RT)_per_s": 17.3}}, "400 °C": {"log10_of_the_rate_per_s": {"ωB97M-V": -17.1, "PBE0-D3(BJ)": -15.4, "r²SCAN-D4": -15.2, "ωB97M(2)": -16.9, "CCSD(T)": -16.8}, "spread_across_methods_in_powers_of_ten": 2.0, "in_ωB97M-V": {"set_by": "the products' parting", "ΔH_kJ_per_mol": 444, "log10_of_the_prefactor_of_exp(−ΔH/RT)_per_s": 17.3}}}, "species": [{"species": "BH2(OiPr)", "name": "isopropoxyborane", "formula": "C3H9BO", "spin": "singlet", "starts_relaxed": {"by the learned potential": 32, "by DFT, until clearly higher": 1}, "in_PBE0-D3(BJ)": {"bonds_to_the_centre": [{"ligand": "H", "count": 2, "distances_Å": {"B–H": 1.196}, "bond_order": 0.97, "relaxed_force_constant_N_per_m": 372, "ligand's_intrinsic_charge_e": 0.01}, {"ligand": "OiPr", "count": 1, "distances_Å": {"B–O": 1.337}, "bond_order": 1.31, "relaxed_force_constant_N_per_m": 711, "ligand's_intrinsic_charge_e": -0.13}], "angles_degrees": {"H–B–H": [123], "H–B–O": [117, 120]}, "centre's_charge_e": {"intrinsic": 0.14, "Bader": 2.05}, "dipole_moment_D": 1.82, "highest_filled_level_eV": -8.48, "orbital_gap_eV": 8.06, "zero_point_energy_kJ_per_mol": 315.5, "entropy_at_298_K_J_per_mol_K": 325, "strongest_harmonic_infrared_bands_[cm⁻¹,km/mol]": [[1409, 127], [1420, 166], [2536, 120], [2642, 179], [3138, 78]], "atoms_Å": "B 0.000 0.000 0.000; H 0.552 -0.590 -0.882; H -0.934 -0.460 0.604; C -0.634 3.295 0.711; C -0.112 2.021 1.336; C 0.946 2.276 2.385; O 0.464 1.217 0.302; H -1.080 3.936 1.474; H -1.391 3.076 -0.042; H 0.181 3.843 0.233; H -0.943 1.459 1.778; H 1.797 2.800 1.944; H 0.541 2.890 3.191; H 1.303 1.338 2.812"}}, {"species": "BH(OiPr)", "name": "hydrido(isopropoxo)boron", "formula": "C3H8BO", "spin": "doublet", "⟨S²⟩_in_ωB97M-V": 0.752, "starts_relaxed": {"by the learned potential": 32, "by DFT, until clearly higher": 3}, "in_PBE0-D3(BJ)": {"bonds_to_the_centre": [{"ligand": "H", "count": 1, "distances_Å": {"B–H": 1.2}, "bond_order": 0.97, "relaxed_force_constant_N_per_m": 357, "ligand's_intrinsic_charge_e": 0.02}, {"ligand": "OiPr", "count": 1, "distances_Å": {"B–O": 1.32}, "bond_order": 1.39, "relaxed_force_constant_N_per_m": 740, "ligand's_intrinsic_charge_e": -0.11}], "angles_degrees": {"H–B–O": [122]}, "centre's_charge_e": {"intrinsic": 0.09, "Bader": 1.41}, "centre's_intrinsic_spin_population": 0.92, "dipole_moment_D": 2.0, "highest_filled_level_eV": -5.33, "orbital_gap_eV": 4.32, "zero_point_energy_kJ_per_mol": 286.5, "entropy_at_298_K_J_per_mol_K": 329, "strongest_harmonic_infrared_bands_[cm⁻¹,km/mol]": [[1146, 72], [1363, 74], [1409, 89], [1424, 169], [2571, 156]], "atoms_Å": "B 0.000 0.000 0.000; H -0.330 -0.044 1.153; C -1.352 0.841 -3.035; C -0.099 1.016 -2.209; C 0.573 2.350 -2.427; O -0.467 0.924 -0.819; H -1.810 -0.130 -2.842; H -1.113 0.904 -4.098; H -2.077 1.621 -2.795; H 0.604 0.203 -2.419; H 1.466 2.439 -1.807; H -0.108 3.164 -2.173; H 0.867 2.457 -3.472"}}, {"species": "H", "name": "hydrogen atom", "formula": "H", "smiles": "[H]", "spin": "doublet", "⟨S²⟩_in_ωB97M-V": 0.75}], "run_times": ["search over shapes, conformers and spins, with the learned potential OrbMol-v2, 2 runs (13 to 14 atoms): 27 to 42 s each on 4 vCPUs (AMD EPYC).", "PBE0-D3(BJ) relaxations and vibrations, in the DFT code, 3 runs (1 to 14 atoms): 4 to 143 s each on 4 vCPUs (AMD EPYC, Intel Xeon).", "single points in four functionals, with PBE0's charges and bond orders, in the DFT code, 3 runs (1 to 14 atoms): 7 to 128 s each on 4 vCPUs (AMD EPYC, Intel Xeon).", "CCSD(T) in a triple-zeta basis, and MP2 in a quadruple-zeta one, in the DFT code, 2 runs (13 to 14 atoms): 40 to 113 s each on 16 vCPUs (AMD EPYC).", "CCSD(T) in a triple-zeta basis, and MP2 in a quadruple-zeta one, in the DFT code (1 atoms): 2 s on 4 vCPUs (AMD EPYC).", "PBE0-D3(BJ) single points of the two unrelaxed fragments, in the DFT code (13 atoms): 9 s on 4 vCPUs (AMD EPYC)."]}